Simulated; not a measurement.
{"formula": "Nd2CuO4", "space_group": "I4/mmm", "property": "relaxed structure and ground state", "method": {"name": "r²SCAN+D3", "program": "our DFT code", "in_general": "The crystal is relaxed with density functional theory in our DFT code, a plane-wave PAW code, using r²SCAN+D3, with spin. That is r²SCAN, a meta-GGA functional, with the D3(BJ) correction for dispersion forces. DFT starts from a learned potential's guess (PET-MAD or PET-OMat) where that lies near the starting structure, and from the starting structure too where the guess goes far. A few collinear magnetic orders are tried wherever a moment survives, and the relaxation keeps the starting symmetry unless such an order lowers it. All this is at 0 K, for perfectly ordered crystals, without zero-point energy, spin–orbit coupling or a Hubbard U. D3 adds an attraction between pairs of atoms, whose strength goes by their elements and their numbers of neighbours. It is used with Becke–Johnson damping and without its three-body term. D4 has one, but its pair terms differ too, since they depend on charges and have other fitted numbers. In the binding between layers, chains or molecules, that difference outweighed the triples in about half of 38 crystals that we compared. For some elements the pairs' strength can change abruptly with the number of neighbours, which put steps of up to 75 meV per atom in the energies of their measured crystals as we scaled the cells. Such steps turned up with Cr, Mn, Fe, Co, Ni, Ge, Mo, Tc, Ru, Pd, In, Sn, W, Re, Tl and Pb, though seldom with some of them.", "caveats": ["Holding 4f in the core leaves false steps in formation energy. Beyond La's own error against measurement, our sesquioxides in plain r²SCAN are bound too weakly by 0.4 eV for each Pr, 0.25 for Nd and 0.1 for Sm, and too strongly by up to 0.1 for Tb to Er and 0.2 for Tm.", "The steps are smaller in alloys. The energy above competing phases mostly cancels these steps. A frozen 4f shell overstates the lanthanides' contraction. In our r²SCAN tests against measured cells, insulators' volumes were typically 2% too large with Pr or Nd and 1 to 2% too small with Dy to Tm, against 0.5% too large with Y, La or Lu.", "Our PAW files hold the 4f electrons of Nd in the core, as those of a trivalent ion, so its 4f moments and levels are left out unless a method treats that shell by name."]}, "notes": ["Nd is calculated as trivalent, with its 4f electrons held in the core, so their moment and levels are left out. Its PAW file is pslibrary's, regenerated by Quantum ESPRESSO 7.5's atomic code with an added f projector that was set by agreement with VASP.", "Holding 4f in the core leaves false steps in formation energy. Beyond La's own error against measurement, our sesquioxides in plain r²SCAN are bound too weakly by 0.4 eV for each Pr, 0.25 for Nd and 0.1 for Sm, and too strongly by up to 0.1 for Tb to Er and 0.2 for Tm. Gd's and Lu's, with 4f in the valence, are 0.15 and 0.2 too weak on that scale. The steps are smaller in alloys. The energy above competing phases mostly cancels these steps. A frozen 4f shell overstates the lanthanides' contraction. In our r²SCAN tests against measured cells, insulators' volumes were typically 2% too large with Pr or Nd and 1 to 2% too small with Dy to Tm, against 0.5% too large with Y, La or Lu."], "values": {"volume_Å3_per_atom": 13.53, "density_g_per_cm3": 7.29, "formation_energy_eV_per_atom": -2.857, "band_gap_eV": 0.27, "least_direct_gap_eV": 0.82, "magnetic_order_without_4f_moments": "antiferromagnetic", "net_spin_moment_without_4f_moments_μB_per_formula_unit": 0.0, "largest_atomic_spin_moment_without_4f_moments_μB": 0.48}, "structure": {"cell": {"a": 3.938, "c": 12.214}, "sites": [["Nd", "4e", 0, 0, 0.3513], ["Cu", "2a", 0, 0, 0], ["O", "4c", 0, 0.5, 0], ["O", "4d", 0, 0.5, 0.25]], "relaxed_in": "r²SCAN+D3", "starting_structure": "a measured one from the Crystallography Open Database", "before_relaxation": {"space_group": "I4/mmm", "cell": {"a": 3.949, "c": 12.187}, "sites": [["Nd", "4e", 0, 0, 0.3511], ["Cu", "2a", 0, 0, 0], ["O", "4c", 0, 0.5, 0], ["O", "4d", 0, 0.5, 0.25]]}}, "measured": ["Measured at 293 K: a = 3.949 Å and c = 12.187 Å (Makarova et al., Acta Crystallographica B, 1996; COD 2101454). The relaxed volume is 0.3% smaller. In the measured cell, the relaxed fractional coordinates put every atom within 0.01 Å of its measured place."], "notes_on_the_results": {"notes": ["Relaxed Nd₂CuO₄: space group I4/mmm, 7 atoms in the primitive cell, 13.53 Å³ per atom, 7.29 g/cm³", "Neighbours: Nd has 8 O (4 at 2.33 and 4 at 2.68 Å) [NdO₈ cube]. Cu has 4 O at 1.97 Å [CuO₄ square]. O1 has 2 Cu at 1.97 Å (180° apart) and 4 Nd at 2.68 Å. O2 has 4 Nd at 2.33 Å. The shortest Nd–Cu distance is 3.32 Å, Nd–Nd 3.63 Å and Cu–Cu 3.94 Å.", "Formation energy: −2.857 eV per atom, from double hcp Nd (space group P6_3/mmc), fcc Cu (space group Fm-3m) and O₂ molecules.", "Magnetism: antiferromagnetic, with no net moment. Spins are opposed in all of the Cu–Cu pairs at 3.94 Å and in none at 5.57 Å. The spins form alternating (110) layers, 2.8 Å apart. The pairs that O bridges at over 140° are Cu–O–Cu at 3.94 Å (180°), all opposed. The moments within atomic spheres, whose radii are about 0.4 of each atom's shortest bond and so grow with it, are Cu ±0.48 μB. Nd's 4f moment is left out, since its 4f electrons are held in the core.", "This is the lowest state found from seven collinear starts. On the structure relaxed from parallel spins, rougher runs with fewer k-points give the states these energies in meV per Cu, by the share of Cu–Cu pairs that are opposed: this order (all at 3.94 Å and half at 6.72 Å), −67; none at 3.94 Å and all at 6.72 Å (0.2 μB on Cu), −14.6; no moments, 0. With each relaxed and with the full k-points, this state lies 44 meV per Cu below the state without moments. In the list, the states at −14.6 and 0 are metals.", "Band gap (r²SCAN+D3): 0.27 eV, indirect. The least direct gap is 0.82 eV. That is in the zone of the magnetic cell, which is twice as large as the crystal's primitive cell and folds its bands."]}, "run_times": {"this_calculation": ["Our DFT code, r²SCAN+D3 single point, 10 runs: from 3 s (7 atoms, 243 k-points, light settings) to 29 s (7 atoms, 243 k-points, spin-polarised, light settings) on 4 vCPUs, summing to 1.7 min.", "Our DFT code, r²SCAN+D3 single point, 3 runs (14 atoms, spin-polarised): from 21 s (144 k-points, light settings) to 1.8 min (200 k-points) on 16 vCPUs (Intel Xeon), summing to 2.8 min.", "Our DFT code, r²SCAN+D3 relaxation, 7 runs (spin-polarised): from 13 s (7 atoms, 400 k-points, 5 steps) to 3.9 min (14 atoms, 200 k-points, 6 steps) on 16 vCPUs, summing to 10 min.", "Our DFT code, r²SCAN+D3 relaxation, with its SCF unconverged, 3 runs (7 atoms, 400 k-points, spin-polarised): 23 to 28 s each on 16 vCPUs (Intel Xeon), summing to 77 s.", "Our DFT code, r²SCAN+D3 single point with band energies, 3 runs (14 atoms, 200 k-points, spin-polarised): from 22 s (bands at 59 k-points) to 36 s (bands at 128 k-points) on 16 vCPUs, summing to 87 s.", "s-dftd3, D3 dispersion energies at several volumes (7 atoms): 1 s on 4 vCPUs (Intel Xeon).", "Together these used 4.3 vCPU-hours."]}}